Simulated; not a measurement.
{"formula": "GaHf3N2", "space_group": "P6_3/mmc", "property": "plasma frequency and Fermi velocity", "method": {"name": "r²SCAN", "program": "The DFT code and BoltzTraP2 26.3.1", "known_error": "In our tests on 28 metals, its plasma frequencies missed the measured ones by 13% in the median and were mostly too high, most of all in the magnets Fe and FeSn, at 1.7 and 2.6 times the measured."}, "notes": ["BoltzTraP2 interpolated the bands from 644 irreducible k-points. The sums over the Fermi surface are at 300 K, without spin–orbit coupling. The plasma frequency is Drude's, unscreened. All electrons are taken to have one mean free path λ, which isn't calculated. Correlations that make electrons heavier are left out."], "structure": {"cell": {"a": 3.181, "c": 19.28}, "sites": [["Ga", "2b", 0, 0, 0.25], ["Hf", "2a", 0, 0, 0], ["Hf", "4f", "1/3", "2/3", 0.1362], ["N", "4f", "1/3", "2/3", 0.5666]], "relaxed_in": "r²SCAN", "starting_structure": "a calculated one from the Open Quantum Materials Database"}, "values": {"plasma_frequency_eV": 3.12, "rms_fermi_velocity_1e5_m_per_s": 3.76, "resistivity_times_mean_free_path_1e-16_ohm_m2": 20.2, "lowest_plasma_frequency_eV": 2.78, "highest_plasma_frequency_eV": 3.28, "resistivity_times_mean_free_path_along_best_axis_1e-16_ohm_m2": 17.9, "resistivity_times_mean_free_path_along_worst_axis_1e-16_ohm_m2": 27.2}, "ground_state": {"method": "r²SCAN", "program": "dft", "energy_above_hull_meV_per_atom": 52, "magnetic_order": "none"}, "notes_on_the_results": {"notes": ["The plasma frequency is 3.28 eV in the ab plane and 2.78 along c, with a root mean square of 3.12. On their own k-mesh, these sums have 0.37 states per eV and atom at the Fermi level.", "The resistivity times λ is 17.9 × 10⁻¹⁶ Ω m² in the ab plane and 27.2 along c, with a harmonic mean of 20.2."]}, "run_times": {"this_property": ["r²SCAN single point with band energies (12 atoms, 288 k-points, bands at 54 k-points): 17 s on 4 vCPUs (AMD EPYC).", "r²SCAN single point with band energies, 6 runs (12 atoms, 288 k-points): from 12 s (bands at 144 k-points) to 26 s (bands at 644 k-points) on 16 vCPUs (AMD EPYC), summing to 1.7 min.", "BoltzTraP2, band interpolation and Boltzmann transport, 4 runs (12 atoms): from 3 s (5 bands, 54 irreducible k-points) to 7 s (7 bands, 644 irreducible k-points) on 4 vCPUs (AMD EPYC), summing to 17 s.", "Together these used 30 vCPU-minutes."]}}